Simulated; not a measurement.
{"formula": "HfAu", "space_group": "P4/nmm", "property": "relaxed structure and ground state", "method": {"name": "RPBE", "program": "dft", "in_general": "The crystal is relaxed with density functional theory in a plane-wave PAW code, using RPBE, a GGA functional, with spin. DFT starts from a learned potential's guess (PET-MAD or PET-OMat) where that lies near the starting structure, and from the starting structure too where the guess goes far. A few collinear magnetic orders are tried wherever a moment survives, and the relaxation keeps the starting symmetry unless such an order lowers it. All this is at 0 K, for perfectly ordered crystals, without zero-point energy, spin–orbit coupling, a Hubbard U or long-range dispersion forces."}, "structure": {"origin_choice": 2, "cell": {"a": 3.538, "c": 6.433}, "sites": [["Hf", "2c", 0.25, 0.25, 0.1475], ["Au", "2c", 0.25, 0.25, 0.629]], "relaxed_in": "RPBE", "starting_structure": "a calculated one from the Materials Project", "before_relaxation": {"space_group": "P4/nmm", "origin_choice": 2, "cell": {"a": 3.484, "c": 6.321}, "sites": [["Hf", "2c", 0.25, 0.25, 0.1484], ["Au", "2c", 0.25, 0.25, 0.6286]]}}, "values": {"volume_Å3_per_atom": 20.13, "density_g_per_cm3": 15.49, "formation_energy_eV_per_atom": -0.528, "band_gap_eV": 0.0, "magnetic_order": "none"}, "notes_on_the_results": {"notes": ["Relaxed HfAu: space group P4/nmm, 4 atoms in the primitive cell, 20.13 Å³ per atom, 15.49 g/cm³", "Neighbours: Hf has 6 Au (4 at 2.89, 1 at 3.10 and 1 at 3.33 Å) and 8 Hf (4 at 3.14 and 4 at 3.54 Å). Au has 6 Hf (4 at 2.89, 1 at 3.10 and 1 at 3.33 Å) and 4 Au at 3.00 Å.", "Formation energy: −0.528 eV per atom, from hcp Hf (space group P6_3/mmc) and fcc Au (space group Fm-3m).", "Magnetism: no moments. No lower state came from starting with parallel spins.", "Band gap (RPBE): none, so it is a metal. The density of states at the Fermi level, averaged over about 0.1 eV, is 0.51 per eV per atom."]}, "run_times": {"this_calculation": ["RPBE single point, 4 runs (4 atoms): from 7 s (128 k-points, spin-polarised) to 10 s (384 k-points, spin-polarised, light settings) on 4 vCPUs (AMD EPYC), summing to 34 s.", "RPBE relaxation, 2 runs (4 atoms): 8 s (486 k-points, 6 steps) and 36 s (2,700 k-points, 5 steps) on 4 vCPUs.", "RPBE single point with band energies (4 atoms, 512 k-points, bands at 242 k-points): 13 s on 4 vCPUs (AMD EPYC).", "Together these used 6.1 vCPU-minutes."]}}